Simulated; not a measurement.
{"series": "Liners between two crystals of Al-terminated CuAl2(110)", "what_changes": "the liner, which is one sheet, a film of about 1 nm, or a few such films", "about": "These values are gathered from the members' own records, and the series may have further members that aren't given here. A pair of members is compared in the methods that have both. The methods disagree on it if two put it in opposite orders, each by more than any stated margin, and it's otherwise too close to tell if one is within that margin. Signs are counted likewise. A percentage is null where the mean size is within the margin. Agreement between methods doesn't show that they're right.", "quantities": [{"quantity": "the specific resistance at 300 K, in fΩ m²", "methods_and_checks": [{"for": ["4 atomic planes of Mo(110)", "4 atomic planes of Mo2N(001)", "4 atomic planes of Ru(0001)", "4 atomic planes of Ta(110)", "4 atomic planes of Ti(0001)", "4 atomic planes of TiN(001)", "4 atomic planes of W(110)", "4 atomic planes of W2N(001)", "7 atomic planes of N-terminated TiN(111)", "7 atomic planes of N-terminated rock-salt TaN(111)", "7 atomic planes of Ta-terminated rock-salt TaN(111)", "7 atomic planes of Ti-terminated TiN(111)", "one sheet of graphene", "one sheet of h-BN"], "about": "Landauer transmission at zero bias between perfect leads, by plane-wave DFT, with every method on one structure. The value is 1/G − (1/G₁ + 1/G₂)/2, where G₁ and G₂ are the ballistic conductances of the two leads alone. This method missed its lab check. On sharp joins of 27 pairs of elemental metals, the main method differed from the resistances measured in cold, mostly sputtered multilayers by a factor of 1.8 on average, with 16 too high, and several off by over threefold. A magnet counted by a quarter of the sum of its two spins' resistances. Without the 4 pairs that mix most in those samples the mean factor was 1.6. Where two pairs' measurements differ by over 75%, it ordered them rightly 83% of the time. Through a layer of h-BN it was many orders of magnitude under the one measurement, whose transferred sheet may not have been in clean contact. We found no usable measurement for a conducting liner, a residue or a compound's join."}, {"for": ["about 10 Å of melt-quenched TaN", "about 10 Å of melt-quenched TiN"], "about": "Landauer transmission at zero bias between perfect leads, by plane-wave DFT, with every method on one structure. The value is 1/G − (1/G₁ + 1/G₂)/2, where G₁ and G₂ are the ballistic conductances of the two leads alone. Each quenched film is another random sample. In our first ten, a film's three samples spanned a median 19% in resistance, and 5% (but up to 42%) in rigid work. So a difference of that size between members may be chance, however well the methods agree on it. This method missed its lab check. On sharp joins of 27 pairs of elemental metals, the main method differed from the resistances measured in cold, mostly sputtered multilayers by a factor of 1.8 on average, with 16 too high, and several off by over threefold. A magnet counted by a quarter of the sum of its two spins' resistances. Without the 4 pairs that mix most in those samples the mean factor was 1.6. Where two pairs' measurements differ by over 75%, it ordered them rightly 83% of the time. Through a layer of h-BN it was many orders of magnitude under the one measurement, whose transferred sheet may not have been in clean contact. We found no usable measurement for a conducting liner, a residue or a compound's join."}], "members": [{"member": "4 atomic planes of Mo(110)", "note": "5:15:5 cells of CuAl2:Mo:CuAl2, with their closest rows 2° apart and strains of up to 3.6%. The given form has 15 atoms added to each lead's perfect face. That takes diffusion, so a real interface needn't reach it. The lower CuAl2 is Al-terminated as cut and when bare, but here its first layer is 14 Al + 1 Cu. The upper CuAl2 is Al-terminated as cut and when bare, but here its first layer is 14 Al + 1 Cu. In r²SCAN, PBEsol and LAK: a crystal's potential in the slab strays from its bulk's by over 0.15 eV somewhere, so the slab may be too short. Other forms, in r²SCAN: 2.36 (0.02 J/m² higher).", "r²SCAN": 2.32, "PBEsol": 2.06, "LAK": 2.6}, {"member": "4 atomic planes of Mo2N(001)", "note": "5:6:5 cells of CuAl2:Mo2N:CuAl2, with their closest rows of metal atoms 16° apart and strains of up to 3.2%. The given form has 15 atoms added to the lower CuAl2's perfect face and 18 atoms added to the upper CuAl2's perfect face. That takes diffusion, so a real interface needn't reach it. In r²SCAN, PBEsol and LAK: a crystal's potential in the slab strays from its bulk's by over 0.15 eV somewhere, so the slab may be too short. Other forms, in r²SCAN: 3.13 (0.01 J/m² higher).", "r²SCAN": 3.53, "PBEsol": 3.35, "LAK": 3.63}, {"member": "4 atomic planes of Ru(0001)", "note": "1:3:1 cells of CuAl2:Ru:CuAl2, with their closest rows 0° apart and strains of up to 3.1%. The given form has 3 atoms added to each lead's perfect face. That takes diffusion, so a real interface needn't reach it. In r²SCAN, PBEsol and LAK: a crystal's potential in the slab strays from its bulk's by over 0.15 eV somewhere, so the slab may be too short.", "r²SCAN": 3.53, "PBEsol": 3.26, "LAK": 3.78}, {"member": "4 atomic planes of Ta(110)", "note": "4:10:4 cells of CuAl2:Ta:CuAl2, with their closest rows 3° apart and strains of up to 1.8%. The given form has 12 atoms added to each lead's perfect face. That takes diffusion, so a real interface needn't reach it. In r²SCAN, PBEsol and LAK: a crystal's potential in the slab strays from its bulk's by over 0.15 eV somewhere, so the slab may be too short.", "r²SCAN": 2.48, "PBEsol": 2.3, "LAK": 2.7}, {"member": "4 atomic planes of Ti(0001)", "note": "1:3:1 cells of CuAl2:Ti:CuAl2, with their closest rows 0° apart and strains of up to 3.7%. The given form has 3 atoms added to each lead's perfect face. That takes diffusion, so a real interface needn't reach it. In r²SCAN, PBEsol and LAK: a crystal's potential in the slab strays from its bulk's by over 0.15 eV somewhere, so the slab may be too short. Other forms, in r²SCAN: 5.71 (0.03 J/m² higher).", "r²SCAN": 4.47, "PBEsol": 4.26, "LAK": 5.07}, {"member": "4 atomic planes of TiN(001)", "note": "5:12:5 cells of CuAl2:TiN:CuAl2, with their closest rows of metal atoms 16° apart and strains of up to 2.8%. In r²SCAN, PBEsol and LAK: a crystal's potential in the slab strays from its bulk's by over 0.15 eV somewhere, so the slab may be too short. Other forms, in r²SCAN: 3.04 (0.01 J/m² higher).", "r²SCAN": 3.13, "PBEsol": 3.0, "LAK": 3.19}, {"member": "4 atomic planes of W(110)", "note": "4:11:4 cells of CuAl2:W:CuAl2, with their closest rows 14° apart and strains of up to 3.0%. The given form has 12 atoms added to each lead's perfect face. That takes diffusion, so a real interface needn't reach it. In r²SCAN, PBEsol and LAK: a crystal's potential in the slab strays from its bulk's by over 0.15 eV somewhere, so the slab may be too short. Other forms, in r²SCAN: 4.44 (0.02 J/m² higher).", "r²SCAN": 4.39, "PBEsol": 3.87, "LAK": 4.74}, {"member": "4 atomic planes of W2N(001)", "note": "5:6:5 cells of CuAl2:W2N:CuAl2, with their closest rows of metal atoms 16° apart and strains of up to 3.7%. The given form has 15 atoms added to the lower CuAl2's perfect face and 12 atoms added to the upper CuAl2's perfect face. That takes diffusion, so a real interface needn't reach it. The lower CuAl2 is Al-terminated as cut and when bare, but here its first layer is 11 Al + 1 Cu. In r²SCAN, PBEsol and LAK: a crystal's potential in the slab strays from its bulk's by over 0.15 eV somewhere, so the slab may be too short.", "r²SCAN": 3.64, "PBEsol": 3.32, "LAK": 3.84}, {"member": "7 atomic planes of N-terminated TiN(111)", "note": "7:19:7 cells of CuAl2:TiN:CuAl2, with their closest rows of metal atoms 10° apart and strains of up to 1.8%. The given form has 18 atoms added to each lead's perfect face. That takes diffusion, so a real interface needn't reach it. In r²SCAN, PBEsol and LAK: a crystal's potential in the slab strays from its bulk's by over 0.15 eV somewhere, so the slab may be too short. Other forms, in r²SCAN: 5.65 (0.00 J/m² higher).", "r²SCAN": 5.59, "PBEsol": 5.07, "LAK": 5.81}, {"member": "7 atomic planes of N-terminated rock-salt TaN(111)", "note": "3:7:3 cells of CuAl2:TaN:CuAl2, with their closest rows of metal atoms 17° apart and strains of up to 2.1%. The given form has 6 atoms added to each lead's perfect face. That takes diffusion, so a real interface needn't reach it. In r²SCAN, PBEsol and LAK: a crystal's potential in the slab strays from its bulk's by over 0.15 eV somewhere, so the slab may be too short. Other forms, in r²SCAN: 16.9 (0.02 J/m² higher).", "r²SCAN": 14.5, "PBEsol": 12.2, "LAK": 16.0}, {"member": "7 atomic planes of Ta-terminated rock-salt TaN(111)", "note": "3:7:3 cells of CuAl2:TaN:CuAl2, with their closest rows of metal atoms 17° apart and strains of up to 2.1%. In r²SCAN, PBEsol and LAK: a crystal's potential in the slab strays from its bulk's by over 0.15 eV somewhere, so the slab may be too short. Other forms, in r²SCAN: 4.58 (0.03 J/m² higher). These values are for the TaN's ideal Ta face. The lowest form that we found with N moved out from beneath such a face (3 N at the lower face and 2 N at the upper face, where each plane has 7 sites) is 0.27 J/m² lower in r²SCAN (4% of the two interfaces' summed works). Single points by PBEsol put it 0.06 higher. Its resistance in fΩ m² is 5.76 in r²SCAN, 5.02 in PBEsol and 6.25 in LAK. Some atoms of a conductor's face have also moved by over 1 Å in it.", "r²SCAN": 3.45, "PBEsol": 3.31, "LAK": 3.51}, {"member": "7 atomic planes of Ti-terminated TiN(111)", "note": "7:19:7 cells of CuAl2:TiN:CuAl2, with their closest rows of metal atoms 10° apart and strains of up to 1.8%. The given form has 18 atoms added to each lead's perfect face. That takes diffusion, so a real interface needn't reach it. In r²SCAN, PBEsol and LAK: a crystal's potential in the slab strays from its bulk's by over 0.15 eV somewhere, so the slab may be too short.", "r²SCAN": 7.11, "PBEsol": 7.73, "LAK": 6.64}, {"member": "about 10 Å of melt-quenched TaN", "note": "The film is disordered, apart from any layering: in its most ordered slice of 16 heavy atoms, the strongest Bragg peak off the normal has 0.83 of a lattice's amplitude, against 0.70 for random places. Of its 34 N atoms, the lower lead bonds to 2 and the upper to 2. Other samples, in r²SCAN: 5.71 (0.05 J/m² higher) and 5.21 (0.07 J/m² higher).", "r²SCAN": 4.9, "PBEsol": 4.48, "LAK": 5.14}, {"member": "about 10 Å of melt-quenched TiN", "note": "The film is disordered, apart from any layering: in its most ordered slice of 16 heavy atoms, the strongest Bragg peak off the normal has 0.79 of a lattice's amplitude, against 0.71 for random places. Of its 37 N atoms, the lower lead bonds to 4 and the upper to 5. In PBEsol: a crystal's potential in the slab strays from its bulk's by over 0.15 eV somewhere, so the slab may be too short. Other samples, in r²SCAN: 6.17 (0.06 J/m² higher) and 5.09 (0.22 J/m² higher, and with moments of up to 0.5 μB).", "r²SCAN": 5.02, "PBEsol": 4.69, "LAK": 5.26}, {"member": "one sheet of graphene", "note": "1:4:1 cells of CuAl2:C:CuAl2, with their closest rows (zigzag in the sheet) 28° apart and strains of up to 1.3%. In r²SCAN, PBEsol and LAK: a crystal's potential in the slab strays from its bulk's by over 0.15 eV somewhere, so the slab may be too short. Other forms, in r²SCAN: 35.8 (0.01 J/m² higher).", "r²SCAN": 33.1, "PBEsol": 32.1, "LAK": 33.4}, {"member": "one sheet of h-BN", "note": "1:4:1 cells of CuAl2:BN:CuAl2, with their closest rows (zigzag in the sheet) 28° apart and strains of up to 2.2%. In r²SCAN, PBEsol and LAK: a crystal's potential in the slab strays from its bulk's by over 0.15 eV somewhere, so the slab may be too short. Other forms, in r²SCAN: 34 (0.01 J/m² higher).", "r²SCAN": 33.6, "PBEsol": 32.0, "LAK": 35.0}], "agreement": {"margin": 0.02, "all methods": {"on_each_member's_sign": {"agree": 16, "disagree": 0}, "on_each_pair's_order": {"agree": 115, "disagree": 4, "too_close_to_tell": 1}}, "PBEsol against r²SCAN": {"on_each_member's_sign": {"agree": 16, "disagree": 0}, "on_each_pair's_order": {"agree": 115, "disagree": 3, "too_close_to_tell": 2}, "mean_difference": -0.485, "mean_absolute_difference_as_percent_of_the_mean_size": 6.7, "mean_absolute_difference_in_changes_between_members_as_percent_of_their_mean_size": 7.5}, "LAK against r²SCAN": {"on_each_member's_sign": {"agree": 16, "disagree": 0}, "on_each_pair's_order": {"agree": 119, "disagree": 0, "too_close_to_tell": 1}, "mean_difference": 0.347, "mean_absolute_difference_as_percent_of_the_mean_size": 4.8, "mean_absolute_difference_in_changes_between_members_as_percent_of_their_mean_size": 5.4}}}, {"quantity": "the work of adhesion (the least, where several interfaces were parted), in J/m²", "methods_and_checks": ["Plane-wave DFT, at 0 K, with the other methods as single points. Works of adhesion missed our lab check, on 12 similar pairs, nearly all with Cu. Clean cells at 0 K differed from the measurements, most of which were made hot, by 99% of their size on average (10 too high)."], "members": [{"member": "4 atomic planes of Mo(110)", "note": "5:15:5 cells of CuAl2:Mo:CuAl2, with their closest rows 2° apart and strains of up to 3.6%. The given form has 15 atoms added to each lead's perfect face. That takes diffusion, so a real interface needn't reach it. The lower CuAl2 is Al-terminated as cut and when bare, but here its first layer is 14 Al + 1 Cu. The upper CuAl2 is Al-terminated as cut and when bare, but here its first layer is 14 Al + 1 Cu.", "r²SCAN": 3.88, "PBEsol": 3.96, "RPBE": 3.21}, {"member": "4 atomic planes of Mo2N(001)", "note": "5:6:5 cells of CuAl2:Mo2N:CuAl2, with their closest rows of metal atoms 16° apart and strains of up to 3.2%. The given form has 15 atoms added to the lower CuAl2's perfect face and 18 atoms added to the upper CuAl2's perfect face. That takes diffusion, so a real interface needn't reach it. ", "r²SCAN": 2.41, "PBEsol": 2.6, "RPBE": 1.88}, {"member": "4 atomic planes of Ru(0001)", "note": "1:3:1 cells of CuAl2:Ru:CuAl2, with their closest rows 0° apart and strains of up to 3.1%. The given form has 3 atoms added to each lead's perfect face. That takes diffusion, so a real interface needn't reach it. ", "r²SCAN": 4.67, "PBEsol": 4.81, "RPBE": 3.88}, {"member": "4 atomic planes of Ta(110)", "note": "4:10:4 cells of CuAl2:Ta:CuAl2, with their closest rows 3° apart and strains of up to 1.8%. The given form has 12 atoms added to each lead's perfect face. That takes diffusion, so a real interface needn't reach it. ", "r²SCAN": 3.61, "PBEsol": 3.6, "RPBE": 2.96}, {"member": "4 atomic planes of Ti(0001)", "note": "1:3:1 cells of CuAl2:Ti:CuAl2, with their closest rows 0° apart and strains of up to 3.7%. The given form has 3 atoms added to each lead's perfect face. That takes diffusion, so a real interface needn't reach it. ", "r²SCAN": 3.59, "PBEsol": 3.74, "RPBE": 3.03}, {"member": "4 atomic planes of TiN(001)", "note": "5:12:5 cells of CuAl2:TiN:CuAl2, with their closest rows of metal atoms 16° apart and strains of up to 2.8%.", "r²SCAN": 1.18, "PBEsol": 1.31, "RPBE": 0.74}, {"member": "4 atomic planes of W(110)", "note": "4:11:4 cells of CuAl2:W:CuAl2, with their closest rows 14° apart and strains of up to 3.0%. The given form has 12 atoms added to each lead's perfect face. That takes diffusion, so a real interface needn't reach it. ", "r²SCAN": 3.98, "PBEsol": 4.04, "RPBE": 3.33}, {"member": "4 atomic planes of W2N(001)", "note": "5:6:5 cells of CuAl2:W2N:CuAl2, with their closest rows of metal atoms 16° apart and strains of up to 3.7%. The given form has 15 atoms added to the lower CuAl2's perfect face and 12 atoms added to the upper CuAl2's perfect face. That takes diffusion, so a real interface needn't reach it. The lower CuAl2 is Al-terminated as cut and when bare, but here its first layer is 11 Al + 1 Cu.", "r²SCAN": 2.41, "PBEsol": 2.54, "RPBE": 1.85}, {"member": "7 atomic planes of N-terminated TiN(111)", "note": "7:19:7 cells of CuAl2:TiN:CuAl2, with their closest rows of metal atoms 10° apart and strains of up to 1.8%. The given form has 18 atoms added to each lead's perfect face. That takes diffusion, so a real interface needn't reach it. ", "r²SCAN": 3.86, "PBEsol": 4.35, "RPBE": 2.84}, {"member": "7 atomic planes of N-terminated rock-salt TaN(111)", "note": "3:7:3 cells of CuAl2:TaN:CuAl2, with their closest rows of metal atoms 17° apart and strains of up to 2.1%. The given form has 6 atoms added to each lead's perfect face. That takes diffusion, so a real interface needn't reach it. ", "r²SCAN": 1.65, "PBEsol": 1.83, "RPBE": 1.06}, {"member": "7 atomic planes of Ta-terminated rock-salt TaN(111)", "note": "3:7:3 cells of CuAl2:TaN:CuAl2, with their closest rows of metal atoms 17° apart and strains of up to 2.1%. These values are for the TaN's ideal Ta face. The lowest form that we found with N moved out from beneath such a face (3 N at the lower face and 2 N at the upper face, where each plane has 7 sites) is 0.27 J/m² lower in r²SCAN (4% of the two interfaces' summed works). Single points by PBEsol put it 0.06 higher. Parting that form where it has such N takes 2.17 and 2.27 J/m² in r²SCAN, counted to bare TaN that keeps the moved N, and not to the ideal bare face, which mostly lies higher. Some atoms of a conductor's face have also moved by over 1 Å in it.", "r²SCAN": 3.54, "PBEsol": 3.66, "RPBE": 3.03}, {"member": "7 atomic planes of Ti-terminated TiN(111)", "note": "7:19:7 cells of CuAl2:TiN:CuAl2, with their closest rows of metal atoms 10° apart and strains of up to 1.8%. The given form has 18 atoms added to each lead's perfect face. That takes diffusion, so a real interface needn't reach it. ", "r²SCAN": 3.74, "PBEsol": 3.87, "RPBE": 3.16}, {"member": "one sheet of graphene", "note": "1:4:1 cells of CuAl2:C:CuAl2, with their closest rows (zigzag in the sheet) 28° apart and strains of up to 1.3%.", "r²SCAN+rVV10": 0.41, "rev-vdW-DF2": 0.38, "vdW-DF-cx": 0.42}, {"member": "one sheet of h-BN", "note": "1:4:1 cells of CuAl2:BN:CuAl2, with their closest rows (zigzag in the sheet) 28° apart and strains of up to 2.2%.", "r²SCAN+rVV10": 0.42, "rev-vdW-DF2": 0.38, "vdW-DF-cx": 0.43}], "agreement": {"margin": 0.05, "all methods": {"on_each_member's_sign": {"agree": 14, "disagree": 0}, "on_each_pair's_order": {"agree": 55, "disagree": 7, "too_close_to_tell": 5}}, "PBEsol against r²SCAN": {"on_each_member's_sign": {"agree": 12, "disagree": 0}, "on_each_pair's_order": {"agree": 60, "disagree": 2, "too_close_to_tell": 4}, "mean_difference": 0.149, "mean_absolute_difference_as_percent_of_the_mean_size": 4.7, "mean_absolute_difference_in_changes_between_members_as_percent_of_their_mean_size": 9.7}, "RPBE against r²SCAN": {"on_each_member's_sign": {"agree": 12, "disagree": 0}, "on_each_pair's_order": {"agree": 56, "disagree": 5, "too_close_to_tell": 5}, "mean_difference": -0.629, "mean_absolute_difference_as_percent_of_the_mean_size": 19.6, "mean_absolute_difference_in_changes_between_members_as_percent_of_their_mean_size": 13.7}}}, {"quantity": "the least rigid work of separation that was found, in J/m²", "methods_and_checks": ["Plane-wave DFT, at 0 K, with the other methods as single points. Each quenched film is another random sample. In our first ten, a film's three samples spanned a median 19% in resistance, and 5% (but up to 42%) in rigid work. So a difference of that size between members may be chance, however well the methods agree on it. The stack is parted at the weakest rigid cut that was found, which may run through the film, along one of its faces or just inside a lead. The rigid work of separation leaves each half's atoms as they were. Works of adhesion missed our lab check, on 12 similar pairs, nearly all with Cu. Clean cells at 0 K differed from the measurements, most of which were made hot, by 99% of their size on average (10 too high)."], "members": [{"member": "about 10 Å of melt-quenched TaN", "note": "The film is disordered, apart from any layering: in its most ordered slice of 16 heavy atoms, the strongest Bragg peak off the normal has 0.83 of a lattice's amplitude, against 0.70 for random places. Of its 34 N atoms, the lower lead bonds to 2 and the upper to 2. The cut leaves the film whole, and tears 8 Al + 8 Cu from the lower lead. Other samples, in r²SCAN: 2.47 and 2.40.", "r²SCAN": 2.49, "PBEsol": 2.65, "RPBE": 2.04}, {"member": "about 10 Å of melt-quenched TiN", "note": "The film is disordered, apart from any layering: in its most ordered slice of 16 heavy atoms, the strongest Bragg peak off the normal has 0.79 of a lattice's amplitude, against 0.71 for random places. Of its 37 N atoms, the lower lead bonds to 4 and the upper to 5. The cut parts the whole film cleanly from the lower lead. Other samples, in r²SCAN: 2.48 and 2.35.", "r²SCAN": 2.18, "PBEsol": 2.29, "RPBE": 1.71}], "agreement": {"margin": 0.05, "all methods": {"on_each_member's_sign": {"agree": 2, "disagree": 0}, "on_each_pair's_order": {"agree": 1, "disagree": 0}}, "PBEsol against r²SCAN": {"on_each_member's_sign": {"agree": 2, "disagree": 0}, "on_each_pair's_order": {"agree": 1, "disagree": 0}, "mean_difference": 0.135, "mean_absolute_difference_as_percent_of_the_mean_size": 5.8, "mean_absolute_difference_in_changes_between_members_as_percent_of_their_mean_size": 16.1}, "RPBE against r²SCAN": {"on_each_member's_sign": {"agree": 2, "disagree": 0}, "on_each_pair's_order": {"agree": 1, "disagree": 0}, "mean_difference": -0.46, "mean_absolute_difference_as_percent_of_the_mean_size": 19.7, "mean_absolute_difference_in_changes_between_members_as_percent_of_their_mean_size": 6.5}}}]}